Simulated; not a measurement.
{"formula": "AgCuCrF6", "space_group": "C2/c", "property": "lattice thermal conductivity", "of": {"temperature_K": 300}, "method": {"name": "the phonons' Boltzmann equation with three-phonon, four-phonon and isotope scattering but none by spins, and wave-like tunnelling between branches, on forces from r²SCAN+U", "program": "The DFT code, phono3py 4.13 and FourPhonon 1.3, with our own scripts for the force constants", "known_error": "In our test of r²SCAN near 300 K on 7 crystals with such strongly damped phonons, it was typically a factor of 1.4 from the measured value, and mostly too low. None of those was a metal or a magnet, or held hydrogen."}, "notes": ["The crystal is taken as perfectly ordered, and any mixing of its elements on one kind of site, as in a solid solution, would usually lower the conductivity, and greatly if their masses differ widely.", "The conductivity is a mean over directions, for the perfect lattice as it is at 0 K, whether or not that survives to this temperature.", "The force constants were fitted to the forces in 40 randomly displaced supercells, with Born charges found by perturbation theory with PBEsol+U, on the crystal as relaxed in that, with a U of 2.8 eV on Cr and 7 eV on Cu.", "The forces are those of the antiferromagnetic state that was calculated, at 0 K. Heat that the spins carry is left out, and so is their scattering of phonons. That scattering would lower the lattice's part, above all where the spins are disordered. In our test at 300 K, MnF₂, MnO and MnTe, and NiO and Fe₂O₃ with a U, came out at 0.7 to 1.4 times their measured conductivities, but Cr₂O₃ at 3.4 times.", "The strongest bonds set the cubic forces' share, which says little of a loosely held atom.", "The carriers' medians are weighted by the heat that each mode carries, and that of the free path needn't be the product of the other two. These medians follow whichever modes still carry the heat, so more scattering can raise them.", "The carriers' speed along a direction is only its part that way, and the figures that name no direction are of the mean.", "Branches are counted from the lowest at each wavevector.", "The phonons' mesh has 350 wavevectors, and a listed mode's share of the heat is that of all its equivalent wavevectors together. The modes nearest Γ also stand for the longer waves that the mesh misses, so their shares, and those of the lowest frequencies, depend on the mesh. The four-phonon rates are sampled at random, so the lifetime and share of a mode that is scattered mostly that way can be far off.", "Tunnelling between branches is in the conductivity, and is left out of the shares of the heat and of the medians.", "An element's sites are numbered in the order in which the structure lists them.", "The heat capacity and the diffusivity too are the vibrations' alone.", "Wavevectors q are in the reciprocal axes of the conventional cell.", "The remaining notes are on the crystal's structure and ground state.", "r²SCAN+U can choose the wrong magnetic order, or give one to a crystal that really has none."], "caution": "Some of these results are doubtful; see the notes after them.", "structure": {"cell": {"a": 5.418, "b": 8.833, "c": 10.276, "beta": 91.46}, "sites": [["Ag", "4a", 0, 0, 0], ["Cu", "4e", 0, 0.3308, 0.25], ["Cr", "4e", 0, 0.6667, 0.25], ["F", "8f", 0.1281, 0.4981, 0.3534], ["F", "8f", 0.1485, 0.1889, 0.8613], ["F", "8f", 0.1936, 0.1778, 0.342]], "relaxed_in": "r²SCAN+U (U = 1 eV on Cr)", "starting_structure": "a calculated one from the Alexandria database"}, "values": {"conductivity_W_per_m_K": 1.2, "conductivity_by_axis_W_per_m_K": {"a": 1.5, "b": 1.4, "c": 0.75}, "isotopically_pure_conductivity_W_per_m_K": 1.2, "conductivity_in_100_nm_grains_W_per_m_K": 1.1, "conductivity_by_axis_within_one_100_nm_grain_W_per_m_K": {"a": 1.4, "b": 1.3, "c": 0.7}, "frequency_below_which_heat_is_carried_in_100_nm_grains_cm-1": {"50%": 50, "90%": 207}, "percent_of_heat_by_the_lowest_three_branches_in_100_nm_grains": 51, "lattice_thermal_diffusivity_mm2_per_s": 0.48, "isochoric_heat_capacity_MJ_per_m3_K": 2.58, "heat_carriers": {"median_free_path_nm": 4.6, "median_speed_km_per_s": 1.6, "median_lifetime_ps": 3.0, "percent_of_heat_capacity_that_carries_half_the_heat": 2.0}, "heat_carriers_along_the_best_direction": {"median_speed_km_per_s": 1.3, "median_lifetime_ps": 3.1, "percent_of_heat_capacity_that_carries_half_the_heat": 1.2}, "heat_carriers_along_the_worst_direction": {"median_speed_km_per_s": 0.99, "median_lifetime_ps": 3.3, "percent_of_heat_capacity_that_carries_half_the_heat": 0.94}, "frequency_below_which_heat_is_carried_cm-1": {"50%": 46, "90%": 201}, "percent_of_heat_by_frequency_cm-1": {"0 to 50": 54, "50 to 100": 24, "100 to 150": 7, "150 to 200": 4, "200 to 250": 4, "250 to 300": 1, "300 to 350": 1, "over 350": 5}, "percent_of_heat_by_branch": {"1": 15, "2": 24, "3": 17, "4": 10, "5": 6, "6": 3, "7 to 54": 27}, "modes_that_carry_the_most_heat": [{"branch": 2, "at": "q = (1/7, 0, 0)", "equivalent_wavevectors": 2, "frequency_cm-1": 18, "speed_km_per_s": 2.1, "lifetime_ps": 39, "percent_of_heat": 4.3}, {"branch": 3, "at": "q = (0, 1/5, 0)", "equivalent_wavevectors": 2, "frequency_cm-1": 36, "speed_km_per_s": 4.5, "lifetime_ps": 8.8, "percent_of_heat": 3.6}, {"branch": 3, "at": "q = (1/7, 0, 0)", "equivalent_wavevectors": 2, "frequency_cm-1": 38, "speed_km_per_s": 4.1, "lifetime_ps": 5.2, "percent_of_heat": 2.1}, {"branch": 2, "at": "q = (0, 1/5, 1/5)", "equivalent_wavevectors": 4, "frequency_cm-1": 19, "speed_km_per_s": 2.1, "lifetime_ps": 12, "percent_of_heat": 1.8}, {"branch": 3, "at": "q = (0, 0, 1/5)", "equivalent_wavevectors": 2, "frequency_cm-1": 20, "speed_km_per_s": 2.9, "lifetime_ps": 12, "percent_of_heat": 1.7}, {"branch": 2, "at": "q = (1/7, 1/5, −1/5)", "equivalent_wavevectors": 4, "frequency_cm-1": 26, "speed_km_per_s": 2.2, "lifetime_ps": 9.0, "percent_of_heat": 1.4}, {"branch": 2, "at": "q = (1/7, 1/5, 0)", "equivalent_wavevectors": 4, "frequency_cm-1": 27, "speed_km_per_s": 2.4, "lifetime_ps": 6.3, "percent_of_heat": 1.3}, {"branch": 3, "at": "q = (0, 1/5, 1/5)", "equivalent_wavevectors": 4, "frequency_cm-1": 39, "speed_km_per_s": 2.9, "lifetime_ps": 4.0, "percent_of_heat": 1.1}], "heat_capacity_weighted_anharmonic_linewidth_percent_of_frequency": 4.9, "cubic_forces_at_classical_thermal_displacements_percent_of_harmonic": 21, "four_phonon_percent_of_heat_carrying_phonons_scattering": 17, "tunnelling_percent_of_conductivity": 29}, "ground_state": {"method": "r²SCAN+U", "program": "dft", "energy_above_hull_meV_per_atom": 34, "magnetic_order": "antiferromagnetic"}, "notes_on_the_results": {"notes": ["The conductivity would be 16% higher without four-phonon scattering, and unchanged in the relaxation-time approximation.", "Our own correction for the longest sound waves, which phono3py's mesh samples poorly, gives 9% of the conductivity.", "The grains' walls are taken to scatter every phonon. The conductivity in grains includes 0.36 W/(m K) of tunnelling, which was calculated again with the walls' scattering added to the modes' widths. The values by axis within one grain include tunnelling.", "Tunnelling isn't calculated again for the mean values without four-phonon scattering and with one isotope of each element, but is held at 0.36 W/(m K).", "By the fitted force constants, the lowest optical mode at Γ is 49 cm⁻¹, moving the atoms mostly along a, with 48% of its kinetic energy on F (17% on F3 and 16% on F1), 30% on Cu and 22% on Cr; and the lowest mode of the waves that double the cell, at q = (0, 0, 1/2), is 29 cm⁻¹, with 38% of its kinetic energy on F (13% on F2 and 12% on F1), 25% on Ag, 21% on Cu and 17% on Cr. Under 40 cm⁻¹ the fit can be off by tens of cm⁻¹, and can hide a weak instability. A mode can be low because its atoms are heavy, so these shares needn't show which atom is held most loosely.", "At 300 K its phonons are strongly damped. Heat then also shifts their frequencies, which is left out, and can change the value by a third or more.", "A separate calculation of its harmonic spectrum, by frozen waves, found no imaginary mode at its own wavevectors.", "The remaining notes are on the crystal's structure and ground state.", "The crystal's relaxation began in space group P-31c with 18 atoms in the primitive cell, and didn't keep that symmetry.", "The crystal has moments on Cu, which has no U, and in our tests on such compounds the gap in r²SCAN+U was typically a third of HSE06's."]}, "run_times": {"this_property": ["Drawing of randomly displaced supercells: 3 s on 4 vCPUs (Intel Xeon).", "r²SCAN+U single point, 44 runs (spin-polarised): from 70 s (144 atoms, 4 k-points) to 8.2 min (180 atoms, 9 k-points) on 16 vCPUs (AMD EPYC), summing to 1.8 h.", "PBEsol+U single point, 4 runs (36 atoms, spin-polarised): from 15 s (24 k-points) to 39 s (90 k-points) on 16 vCPUs (AMD EPYC), summing to 1.8 min.", "PBEsol+U search for the lowest filling of the orbitals (36 atoms, 6 k-points, spin-polarised, light settings): 2.2 min on 4 vCPUs (AMD EPYC).", "PBEsol+U relaxation, 2 runs (36 atoms, spin-polarised): 29 s (24 k-points, 6 steps) and 30 s (54 k-points, 2 steps) on 16 vCPUs (AMD EPYC).", "PBEsol+U single point with band energies, 2 runs (36 atoms, 90 k-points, spin-polarised): 47 s (bands at 20 k-points) and 84 s (bands at 111 k-points) on 16 vCPUs (AMD EPYC).", "PBEsol+U DFPT permittivity and Born charges with their ground state (36 atoms, 54 k-points, further k-points of its own for the field's response, spin-polarised): 3.9 min on 16 vCPUs (AMD EPYC).", "phono3py and FourPhonon, phonon Boltzmann transport with three-phonon scattering and randomly sampled four-phonon processes, after a fit of force constants to given forces (18 atoms, 350 three-phonon q-points): 5.5 min on 16 vCPUs (AMD EPYC).", "Together these used 33 vCPU-hours."]}}